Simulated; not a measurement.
{"material": "amorphous La₃₈Al₂₄Hf₂₁Si₁₇ oxide", "family": "amorphous high-κ oxides", "design": {"base": "La", "second": "Si", "second_percent": 17, "third": "Al", "third_percent": 24, "fourth": "Hf", "fourth_percent": 21, "nitrogen": 0}, "nominal_atomic_percent": {"Al": 8.92, "Hf": 7.81, "La": 14.13, "O": 62.83, "Si": 6.32}, "method": "One cell of this glass, which learned potentials quenched from the melt and DFT then relaxed. One cell's values scatter about the glass's. Springs kept the hot anions from pairing. So fast a quench leaves more disorder than a real glass has, and the composition may really crystallise or unmix. VASP then calculated the cells in r²SCAN+rVV10 at one k-point, without spin. A cell counts as relaxed if no force is over 0.15 eV/Å. A learned potential proposes how the ions follow a strain or a field, and directions in which it slides are pinned. That can leave one cell's modulus a fifth too high. The moduli are Voigt's averages, an upper bound. Neighbours are counted within 1.32 times the cation's usual distance to its three nearest anions, and their means are over the cations. The mean bond length averages each kind of bond's median. The formation energy is from the elements' crystals and molecules, whose runs had their own cutoff and k-meshes, with no correction. The electrons' responses are plain r²SCAN's. The spectrum is of independent electrons on a finer mesh, with the empty bands raised by HSE06's shift. Tauc's line is fitted where α is 30,000 to 200,000 per cm, and no gap is given where it ends well below the cells' lowest transitions. The index is at 633 nm, from ε∞ in a finite field, with that spectrum's dispersion.", "check_against_measurements": {"summary": "Against measurements on dense films and bulk glasses of oxides and oxynitrides, this method's mean error, and its root-mean-square error in a change, were: density 1% low and 5% (45 cases); Young's modulus 18% low and 21% (29 cases); index 1% high and 3% (34 cases); dielectric constant κ 3% low and 37% (76 cases); Tauc gap 13% low and 23% (31 cases, and 1 with no value). Over amorphous materials of all sorts, they were 1% high and 2% for 50 bond lengths, and 1% high and 13% for 53 coordination numbers. No formation energy or thermal conductivity was compared.", "properties": {"density": {"bar": "met", "least_change_taken_as_resolved": "12%"}, "Young's modulus": {"bar": "missed, with an error in a change of 21% (23% among films), against a bar of 11% and 64% for predicting no change", "least_change_taken_as_resolved": "26%"}, "refractive index": {"bar": "missed, with an error in a change of 4.1% among films, against a bar of 3.5% and 19% for predicting no change", "least_change_taken_as_resolved": "7%"}, "dielectric constant κ": {"bar": "missed, with an error in a change of 37% (45% among films), against a bar of 15% and 90% for predicting no change", "least_change_taken_as_resolved": "57%"}, "Tauc gap": {"bar": "missed, with an error in a change of 23%, against a bar of 9% and 39% for predicting no change", "least_change_taken_as_resolved": "26%"}, "mean bond length": {"bar": "missed, with an error in a change of 2.7% among films, against a bar of 2% and 22% for predicting no change", "least_change_taken_as_resolved": "4%"}, "mean coordination number": {"bar": "missed, with an error in a change of 13% (15% among films), against a bar of 10% and 69% for predicting no change", "least_change_taken_as_resolved": "17%"}}}, "atoms_in_the_cell": {"Al": 9, "Hf": 8, "La": 15, "O": 64, "Si": 6}, "density_g_per_cm3": 5.949, "youngs_modulus_gpa": 90.461, "mean_coordination": 5.816, "mean_bond_length_angstrom": 2.217, "formation_energy_ev_per_atom": -3.533, "static_dielectric_constant": 18.547, "refractive_index": 1.923, "tauc_gap_ev": 5.892, "bulk_modulus_gpa": 95.354, "shear_modulus_gpa": 33.707, "electronic_dielectric_constant": 3.612, "hse06_gap_between_levels_at_gamma_ev": 5.584, "failures": [], "structure_from_the_learned_potential": {"cubic_cell_side_angstrom": 11.173, "positions_angstrom": {"Al": [[1.265, 9.589, 10.388], [6.076, 5.185, 0.526], [9.308, 5.046, 3.73], [1.549, 1.224, 5.433], [2.798, 7.51, 7.792], [10.971, 2.482, 2.766], [0.557, 1.253, 11.131], [2.069, 5.949, 9.89], [0.043, 8.191, 8.463]], "Hf": [[3.503, 9.525, 5.42], [7.392, 2.685, 5.787], [6.333, 2.314, 9.627], [4.522, 10.687, 0.185], [6.591, 8.645, 1.547], [5.082, 7.693, 9.852], [3.011, 0.71, 8.372], [7.816, 2.8, 2.272]], "La": [[1.469, 10.47, 2.631], [8.657, 0.109, 0.17], [3.67, 2.961, 0.804], [9.877, 3.855, 10.971], [9.855, 1.16, 7.909], [0.935, 7.036, 4.631], [3.473, 7.144, 1.925], [6.216, 10.553, 7.627], [5.449, 4.681, 3.589], [10.282, 5.04, 7.237], [5.02, 0.984, 3.578], [8.489, 7.521, 9.827], [4.075, 4.304, 6.775], [9.082, 11.073, 4.25], [6.774, 7.459, 5.236]], "O": [[2.816, 10.522, 10.003], [7.312, 4.723, 1.662], [7.851, 4.114, 4.254], [5.573, 9.673, 9.757], [2.852, 5.204, 4.502], [8.447, 4.708, 9.312], [10.853, 9.582, 9.47], [10.085, 7.576, 1.173], [1.709, 8.174, 9.028], [8.401, 9.025, 7.882], [10.802, 8.823, 3.404], [6.408, 6.332, 8.866], [4.468, 7.854, 7.972], [8.354, 9.197, 2.598], [2.719, 8.736, 3.636], [8.905, 6.743, 3.349], [6.444, 6.919, 0.176], [5.403, 2.849, 5.303], [3.738, 10.498, 7.172], [0.842, 3.716, 3.484], [2.297, 5.823, 8.088], [5.072, 1.363, 10.867], [2.328, 4.23, 10.322], [10.743, 8.136, 6.747], [10.389, 6.738, 8.919], [6.102, 10.62, 1.633], [2.279, 2.842, 5.487], [0.639, 6.065, 10.98], [1.826, 1.725, 10.011], [1.454, 8.445, 0.642], [10.101, 10.623, 6.398], [5.823, 7.416, 3.002], [4.622, 8.695, 0.721], [2.387, 8.033, 6.196], [7.442, 1.552, 3.962], [2.832, 2.847, 8.137], [0.278, 1.126, 4.103], [3.419, 3.016, 3.153], [1.126, 6.564, 2.342], [0.573, 10.795, 0.455], [5.455, 9.542, 5.245], [5.785, 2.581, 2.224], [0.689, 2.403, 1.223], [5.628, 3.998, 10.486], [7.917, 9.13, 0.047], [8.598, 8.922, 5.286], [4.537, 5.124, 1.471], [10.233, 1.582, 10.3], [9.233, 2.994, 6.68], [9.482, 1.33, 2.256], [5.384, 5.765, 5.64], [7.71, 0.85, 9.21], [3.395, 0.323, 1.675], [9.723, 3.87, 2.412], [3.493, 6.732, 10.536], [5.022, 1.344, 8.314], [10.477, 5.412, 4.995], [6.531, 3.699, 7.789], [7.869, 2.409, 0.247], [0.207, 3.561, 8.868], [2.755, 0.103, 4.668], [7.679, 0.808, 6.4], [8.049, 5.794, 6.941], [1.349, 0.82, 7.145]], "Si": [[1.726, 3.193, 9.244], [9.534, 8.079, 2.689], [0.497, 7.153, 0.984], [9.447, 9.152, 6.63], [2.288, 3.718, 4.099], [7.28, 5.126, 8.203]]}}, "structure_relaxed_by_dft": {"cubic_cell_side_angstrom": 11.135, "positions_angstrom": {"Al": [[1.253, 9.547, 10.345], [6.041, 5.159, 0.514], [9.289, 5.033, 3.69], [1.525, 1.254, 5.467], [2.796, 7.487, 7.758], [10.958, 2.467, 2.78], [0.57, 1.227, 11.127], [2.035, 5.933, 9.849], [0.049, 8.163, 8.419]], "Hf": [[3.47, 9.518, 5.414], [7.382, 2.666, 5.77], [6.31, 2.3, 9.602], [4.522, 10.653, 0.197], [6.579, 8.6, 1.528], [5.05, 7.665, 9.817], [3.031, 0.711, 8.384], [7.778, 2.766, 2.235]], "La": [[1.448, 10.505, 2.63], [8.636, 0.077, 0.174], [3.601, 2.932, 0.837], [9.846, 3.885, 10.934], [9.839, 1.127, 7.904], [0.924, 7.027, 4.608], [3.451, 7.134, 1.939], [6.195, 10.52, 7.596], [5.439, 4.656, 3.574], [10.263, 5.035, 7.197], [4.999, 0.993, 3.601], [8.433, 7.491, 9.735], [4.074, 4.283, 6.785], [9.054, 11.038, 4.234], [6.716, 7.466, 5.27]], "O": [[2.801, 10.468, 9.996], [7.295, 4.69, 1.633], [7.849, 4.088, 4.235], [5.564, 9.647, 9.719], [2.851, 5.231, 4.5], [8.4, 4.707, 9.321], [10.816, 9.579, 9.384], [10.051, 7.581, 1.138], [1.707, 8.13, 9.008], [8.336, 8.961, 7.785], [10.782, 8.837, 3.367], [6.339, 6.286, 8.832], [4.47, 7.823, 7.916], [8.334, 9.204, 2.563], [2.701, 8.747, 3.618], [8.903, 6.725, 3.298], [6.417, 6.886, 0.173], [5.392, 2.832, 5.295], [3.697, 10.438, 7.186], [0.83, 3.737, 3.484], [2.275, 5.8, 8.043], [4.939, 1.374, 10.746], [2.305, 4.221, 10.301], [10.703, 8.055, 6.707], [10.361, 6.714, 8.896], [6.137, 10.606, 1.558], [2.241, 2.88, 5.52], [0.6, 6.009, 10.94], [1.818, 1.713, 9.995], [1.466, 8.396, 0.616], [10.095, 10.551, 6.364], [5.821, 7.388, 3.008], [4.615, 8.66, 0.718], [2.353, 8.027, 6.181], [7.419, 1.548, 3.931], [2.848, 2.839, 8.133], [0.244, 1.155, 4.15], [3.413, 3.018, 3.194], [1.107, 6.524, 2.327], [0.519, 10.717, 0.447], [5.428, 9.586, 5.214], [5.742, 2.565, 2.194], [0.849, 2.251, 1.339], [5.602, 3.992, 10.419], [7.911, 9.061, 0.035], [8.597, 8.85, 5.202], [4.506, 5.109, 1.461], [10.218, 1.63, 10.316], [9.199, 2.982, 6.699], [9.477, 1.322, 2.23], [5.406, 5.723, 5.633], [7.693, 0.824, 9.174], [3.416, 0.317, 1.708], [9.708, 3.85, 2.366], [3.469, 6.703, 10.489], [5.028, 1.352, 8.222], [10.443, 5.4, 4.967], [6.531, 3.666, 7.758], [7.779, 2.364, 0.224], [0.207, 3.551, 8.823], [2.725, 0.143, 4.696], [7.686, 0.779, 6.344], [8.032, 5.8, 6.949], [1.34, 0.832, 7.176]], "Si": [[1.72, 3.177, 9.218], [9.513, 8.082, 2.661], [0.49, 7.124, 0.966], [9.421, 9.084, 6.562], [2.272, 3.742, 4.117], [7.246, 5.101, 8.186]]}}, "run_times": ["melt and quench on the learned potential PET-MAD-S 1.6 (with VASP's single points, to correct its pressure), 6 runs (97 to 102 atoms): 7,129 to 14,364 s each on 4 vCPUs (AMD EPYC).", "r²SCAN+rVV10 relaxation in VASP, 6 runs (97 to 102 atoms): 379 to 1,625 s each on 16 vCPUs (AMD EPYC, Intel Xeon).", "r²SCAN response to a field in VASP, 4 runs (100 to 102 atoms): 1,531 to 3,650 s each on 16 vCPUs (AMD EPYC).", "r²SCAN+rVV10 force constants in VASP, 4 runs (100 to 102 atoms): 702 to 1,624 s each on 16 vCPUs (AMD EPYC).", "r²SCAN+rVV10 elastic constants in VASP, 6 runs (97 to 102 atoms): 1,029 to 2,543 s each on 16 vCPUs (AMD EPYC, Intel Xeon).", "HSE06 levels in VASP, 4 runs (100 to 102 atoms): 310 to 385 s each on 16 vCPUs (AMD EPYC, Intel Xeon).", "r²SCAN optical spectrum in VASP, 4 runs (100 to 102 atoms): 722 to 1,377 s each on 16 vCPUs (AMD EPYC, Intel Xeon)."]}